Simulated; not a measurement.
{"formula": "CuAuSi", "space_group": "Fmmm", "property": "optical response and colour of a metal", "method": {"name": "r²SCAN", "program": "dft", "known_error": "In our tests on 21 metals, its reflectance near 633 nm missed the measured one by 4 percentage points in the median, but by 19 to 28 in copper, TiN and AuAl₂, and in an earlier test by 38 in VN."}, "notes": ["The spectrum is that of independent particles, without local fields or spin–orbit coupling. The free electrons' damping isn't calculated, but taken as 0.1 eV. The transitions between bands are smeared by 0.1 eV, and their lifetimes, which would smooth peaks and dips, are left out.", "A reflectance is a flat surface's at normal incidence, and the colour is that of its mirror reflection in daylight. They and ε are means over polarisations. The film is free-standing and has that mean ε, and the sunlight is AM1.5G. The sphere is far smaller than the wavelength, and a value for a range is a mean over photon energy.", "r²SCAN puts the filled d bands of Cu and Au too high, so any transitions from them begin too low, in a true metal by some tenths of an eV.", "The lowest plasmon is taken as the first energy at which ε₁ rises through zero with an ε₂ under 2, or under 5 if that zero is sharp. The strongest peak of energy loss can lie far higher. Over 8 eV ε₁ often grazes zero, so the plasmon can be many eV wide, and another zero could have counted. Its energy hasn't been tested against measurement."], "values": {"unscreened_plasma_energy_of_free_electrons_eV": 4.62, "least_unscreened_plasma_energy_over_polarisations_eV": 3.78, "polarisation_of_plasmon_and_onset": "along a", "lowest_plasmon_eV": 17.19, "interband_onset_eV": null, "reflectance_percent": {"450 nm": 58, "550 nm": 61, "633 nm": 60, "650 nm": 61}, "permittivity_at_633_nm": {"ε1": -0.82, "ε2": 29}, "interband_ε2": {"0.5 eV": 15, "0.75 eV": 25, "1 eV": 23, "1.25 eV": 24, "1.5 eV": 32, "2 eV": 28, "3 eV": 14, "5 eV": 7.0}, "plasmonic_quality_−ε1/ε2_at_633_nm": 0.03, "colour_CIELAB": {"L*": 82, "a*": -2, "b*": 3, "C*": 4}, "sunlight_absorbed_by_an_opaque_piece_percent": 41, "daylight_through_a_10_nm_film_percent": 17, "width_of_hyperbolic_range_eV": 0.0, "absorption_of_a_small_sphere_in_water_um2_per_um3": {"400 to 700 nm": 14, "700 to 1350 nm": 3.9}, "mean_interband_ε2_from_800_to_2500_nm": 25}, "structure": {"cell": {"a": 4.69, "b": 6.826, "c": 11.856}, "sites": [["Cu", "8e", 0.25, 0.25, 0], ["Au", "8i", 0, 0, 0.1776], ["Si", "8i", 0, 0, 0.3917]], "relaxed_in": "r²SCAN", "starting_structure": "a calculated one from the Alexandria database"}, "ground_state": {"method": "r²SCAN", "program": "dft", "energy_above_hull_meV_per_atom": 36, "magnetic_order": "none"}, "notes_on_the_results": {"notes": ["The free electrons' plasma energy is 4.62 eV (5.4 along a, 4.6 along b and 3.8 along c). The plasmon is given for light polarised along a, where the crystal conducts best. That polarisation's ε₁ first rises through zero at 0.98 eV, but with an ε₂ of 34 that is too damped to count as a plasmon. The lowest zero that is sharp, or has little loss, is the plasmon at 17.19 eV.", "Up to 8 eV, the mean ε₂ of the transitions between bands has a local peak of 34 at 1.7 eV. For light polarised along a, the ε₂ of the transitions between bands is already over 1 at 0.3 eV, the lowest energy that is looked at, so no onset is given. A clear window, in which it stays under 1 just above the plasmon, is looked for only where the plasmon lies under 5 eV.", "At 633 nm, by axis, ε is −2.5 + 26i along a, −4.4 + 27i along b and 4.4 + 35i along c.", "The absorption of a small sphere of it in water has no strong, clear peak between 0.5 and 5 eV, but rises to 66 μm² per μm³ by 5 eV. The sphere's plasmon needs ε₁ near −3.5 and a small ε₂.", "From 5.44 eV to 6.35 eV, ε₁ is negative for one polarisation and positive for another, and that is the widest of several such stretches. But to count as hyperbolic it has to be larger in size than ε₂ in both, and no such range is 0.05 eV wide. Within that stretch it comes nearest at 5.60 eV, where ε is −2.4 + 6.9i along a, 0.38 + 5.3i along b and −1.7 + 6.9i along c."]}, "run_times": {"this_property": ["r²SCAN single point with independent-particle optics (6 atoms, 720 k-points, 360-point k-mesh for the optics, 73 bands, k·p interpolation between the k-points): 66 s on 4 vCPUs (AMD EPYC)."]}}